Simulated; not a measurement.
{"formula": "CeNi2Zn", "space_group": "P6_3/mmc", "property": "a calculation that gave no result", "of": {"calculation": "Bader's analysis"}, "method": {"name": "Bader's analysis, for the crystal as relaxed in r²SCAN", "program": "dft"}, "notes": ["The remaining notes are on the crystal's structure and ground state.", "r²SCAN leaves the 4f electron of trivalent Ce at the Fermi level, which can make an insulator a metal. A partly filled 4f shell has several states in r²SCAN, and a calculation can end in one that is up to 0.1 eV per atom above the lowest.", "r²SCAN can give a metal moments that are too large, or that the real one lacks, and can choose the wrong order."], "caution": "The crystal's structure or ground state is in some doubt; see the notes after the results.", "structure": {"cell": {"a": 5.147, "c": 16.073}, "sites": [["Ce", "2c", "1/3", "2/3", 0.25], ["Ce", "4f", "1/3", "2/3", 0.0482], ["Ni", "12k", 0.168, 0.336, 0.6255], ["Zn", "2a", 0, 0, 0], ["Zn", "2b", 0, 0, 0.25], ["Zn", "2d", "1/3", "2/3", 0.75]], "relaxed_in": "r²SCAN", "starting_structure": "a measured one from the Crystallography Open Database"}, "ground_state": {"method": "r²SCAN", "program": "dft", "energy_above_hull_meV_per_atom": 46, "magnetic_order": "ferrimagnetic"}, "notes_on_the_results": {"notes": ["The DFT code has no result, since this run didn't finish.", "The remaining notes are on the crystal's structure and ground state.", "Relaxing the crystal in its magnetic order failed or led to another order, so its structure is not its own minimum.", "A distortion to a lower symmetry shifts atoms by up to 0.01 Å, which is averaged out in the structure that is given."]}, "run_times": {"this_calculation": ["r²SCAN single point with Bader charges, stopped by an error (48 atoms, 112 k-points, spin-polarised): 97 min on 16 vCPUs (Intel Xeon).", "r²SCAN single point with Bader charges, out of memory (48 atoms, 112 k-points, spin-polarised): 3 s on 32 vCPUs (Intel Xeon).", "r²SCAN single point with Bader charges, with its SCF unconverged (48 atoms, 112 k-points, spin-polarised): 2.1 h on 16 vCPUs (AMD EPYC).", "Together these used 60 vCPU-hours."]}}